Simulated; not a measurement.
{"formula": "Sn", "space_group": "I4_1/amd", "property": "optical response and colour of a metal", "method": {"name": "r²SCAN", "program": "dft", "known_error": "In our tests on 21 metals, its reflectance near 633 nm missed the measured one by 4 percentage points in the median, but by 19 to 28 in copper, TiN and AuAl₂, and in an earlier test by 38 in VN."}, "notes": ["The spectrum is that of independent particles, without local fields or spin–orbit coupling. The free electrons' damping isn't calculated, but taken as 0.1 eV. The transitions between bands are smeared by 0.1 eV, and their lifetimes, which would smooth peaks and dips, are left out.", "A reflectance is a flat surface's at normal incidence, and the colour is that of its mirror reflection in daylight. They and ε are means over polarisations. The film is free-standing and has that mean ε, and the sunlight is AM1.5G. The sphere is far smaller than the wavelength, and a value for a range is a mean over photon energy.", "The lowest plasmon is taken as the first energy at which ε₁ rises through zero with an ε₂ under 2, or under 5 if that zero is sharp. The strongest peak of energy loss can lie far higher. Over 8 eV ε₁ often grazes zero, so the plasmon can be many eV wide, and another zero could have counted. Its energy hasn't been tested against measurement.", "The remaining notes are on the crystal's structure and ground state.", "A crystal with this formula and space group has been made, but this one began from another, predicted structure, and needn't have the same arrangement of atoms.", "r²SCAN puts grey tin, the reference for Sn, about 0.1 eV per atom too far below white tin, the metal (against the real difference in Mehl et al., arXiv:2010.07168). So a metal's formation energy can be about 0.1 eV too high for each Sn atom, as our fit to measured intermetallics also finds, with a wide scatter. That changes its energy above the hull only where elemental Sn is a competing phase."], "caution": "The crystal's structure or ground state is in some doubt; see the notes after the results.", "structure": {"origin_choice": 2, "cell": {"a": 8.507, "c": 3.135}, "sites": [["Sn", "8c", 0, 0, 0]], "relaxed_in": "r²SCAN", "starting_structure": "a calculated one from the Open Quantum Materials Database"}, "values": {"unscreened_plasma_energy_of_free_electrons_eV": 9.18, "least_unscreened_plasma_energy_over_polarisations_eV": 8.98, "polarisation_of_plasmon_and_onset": "none, as they are those of the mean ε", "lowest_plasmon_eV": 13.46, "interband_onset_eV": null, "reflectance_percent": {"450 nm": 88, "550 nm": 85, "633 nm": 86, "650 nm": 86}, "permittivity_at_633_nm": {"ε1": -37, "ε2": 21}, "interband_ε2": {"0.5 eV": 100, "0.75 eV": 53, "1 eV": 67, "1.25 eV": 56, "1.5 eV": 31, "2 eV": 19, "3 eV": 5.6, "5 eV": 2.7}, "plasmonic_quality_−ε1/ε2_at_633_nm": 1.8, "colour_CIELAB": {"L*": 94, "a*": 1, "b*": -2, "C*": 2}, "sunlight_absorbed_by_an_opaque_piece_percent": 13, "daylight_through_a_10_nm_film_percent": 13, "width_of_hyperbolic_range_eV": 0.0, "absorption_of_a_small_sphere_in_water_um2_per_um3": {"400 to 700 nm": 4.8, "700 to 1350 nm": 1.2}, "mean_interband_ε2_from_800_to_2500_nm": 58}, "ground_state": {"method": "r²SCAN", "program": "dft", "energy_above_hull_meV_per_atom": 227, "magnetic_order": "none"}, "notes_on_the_results": {"notes": ["The free electrons' plasma energy is 9.18 eV (9.3 across c and 9.0 along c). With the transitions between bands, the lowest plasmon lies at 13.46 eV, where the mean ε₁ rises through zero and ε₂, with the free electrons' part, is 0.19.", "Up to 8 eV, the mean ε₂ of the transitions between bands has local peaks of 73 at 1.1 eV and 3.5 at 5.4 eV. It is already over 1 at 0.3 eV, the lowest energy that is looked at, so no onset is given. A clear window, in which it stays under 1 just above the plasmon, is looked for only where the plasmon lies under 5 eV.", "At 633 nm, depending on the polarisation, it reflects 85% across c and 87% along c, a contrast of 3 points by the unrounded values.", "The absorption of a small sphere of it in water has no strong, clear peak between 0.5 and 5 eV, but rises to 140 μm² per μm³ by 5 eV. The sphere's plasmon needs ε₁ near −3.5 and a small ε₂.", "The remaining notes are on the crystal's structure and ground state.", "Another structure of this formula, a measured one (COD 9008568) in space group Fd-3m, lies 227 meV per atom below the crystal."]}, "run_times": {"this_property": ["r²SCAN single point with independent-particle optics (4 atoms, 648 k-points, 62 bands, k·p interpolation between the k-points): 82 s on 4 vCPUs (Intel Xeon)."]}}